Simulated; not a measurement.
{"material": "amorphous SiO₂/largely crystalline HfO₂ with an oxide layer of 50% Bi and 50% La", "family": "dipole layers between amorphous silica and largely crystalline hafnia", "design": {"dopant": "La", "codopant": "Bi", "share": 50}, "added_cations_1e14_per_cm2": {"Bi": 3.63, "La": 3.63}, "method": "Learned potentials made this structure. NEP89 quenched the two films, and PET-MAD relaxed them, and then, with every mass set to 25 u, melted the middle of the stack at 5000 K, held it at 3200 K for 4.5 ps, cooled it to 1400 K in 9 ps and then to 100 K, and relaxed it. r²SCAN at 500 eV (PAW, Γ point, dipole correction) then relaxed it for up to 12 steps, towards 0.12 eV/Å. Atoms tagged 0 stayed where the potentials put them, and those tagged 2 moved as one body. The undoped stacks' and crystalline oxides' values were calculated beforehand in the DFT code, with the same PAW files. A threshold shift is the vacuum step of a blank, which is the same stack with a layer of HfO₂, less this stack's.", "check_against_measurements": "This method missed its check: for six elements, differences between mean shifts were 0.32 V off, where 0.25 was allowed and predicting no change gives 0.44. That supports a large change's direction, and not its size. The other quantities are unchecked. No measured shift was compared for Bi.", "limits": "There is no silicon channel, gate metal or fixed charge, and the layer was put at the interface by hand. The potentials have no explicit long-range electrostatics. PET-MAD's energies favour large dipoles more than r²SCAN's do, so it probably exaggerates differences between layers. The slab's free faces can set its gap. The melt's height is fixed by an assumed volume for each oxide, which the added thickness mostly repeats.", "note": "This is one small glass. Its step scatters from glass to glass by 0.6 to 1.2 V, depending on the layer, so only the mean of many is a prediction. A state's shares are as the DFT code divides it among the atoms, and another division would give other shares.", "zero_of_the_shifts": "The blank only adds HfO₂ to HfO₂, which should shift nothing, yet its vacuum step lies 0.26 ± 0.05 V from that of the stack with no layer, for an unknown cause. So the zero of these shifts is unsure by about that much, and those from the blank were mostly more negative than the measured ones.", "threshold_shift_of_all_cells_V": {"mean": -0.727, "standard_error": 0.077, "cells": 128, "mean_from_the_stack_with_no_layer": -0.463}, "r2SCAN": {"vacuum_step_hafnia_less_silica_eV": -1.808, "slab_gap_eV": 3.201, "highest_filled_state_shares": {"O": 0.95, "Si": 0.03, "Hf": 0.0, "Bi": 0.01, "La": 0.01}, "lowest_empty_state_shares": {"O": 0.42, "Si": 0.02, "Hf": 0.02, "Bi": 0.38, "La": 0.16}, "threshold_shift_V": 0.219, "largest_force_left_eV_per_angstrom": 0.098, "dopants": {"Bi": {"effective_coordination_number": 3.26, "oxygen_bond_angstrom": 2.141, "share_of_its_oxygens_on_Si": 0.38, "share_of_its_oxygens_on_Hf": 0.46}, "La": {"effective_coordination_number": 5.24, "oxygen_bond_angstrom": 2.413, "share_of_its_oxygens_on_Si": 0.5, "share_of_its_oxygens_on_Hf": 0.5}}, "Si_O_Si_bridges": 41, "oxygens_on_one_Si": 14, "O_O_bonds": 0}, "structure_from_the_learned_potentials": {"cell_angstrom": [10.5, 10.5, 29.0], "elements": "O Si O O Si O O O O O O O Si Si O O Si Si O O Si O O O O O O Si Si O Si Si O Si Si Si O Si O O O Si Si O O O O O Si Si O O Si Si O O O O O O Si O O O O Si O O O O Si O O O O Hf O O Hf O O O O O O O Hf O O O O O O Hf O O O O Hf O O O Hf Hf O O Hf Hf O O O O O O O O Hf O Hf O Hf Hf O Hf O Hf O Hf O Hf Hf O Hf O O Hf O Hf Hf O O Hf O Hf Bi O O Bi Bi O La La O O O La O Bi O O O O La O", "tags": "11101010001001110000010010011111101100010101111100010010000101001011001012222211221111222121212211221211112221111112122212222121211121212221121111111111111111111111", "positions_angstrom": [[3.804, 6.731, 17.901], [1.741, 0.077, 14.66], [0.044, 1.23, 9.872], [10.174, 3.996, 5.006], [5.242, 2.702, 11.079], [6.128, 1.006, 5.484], [5.716, 1.585, 9.996], [4.032, 7.667, 8.107], [0.287, 7.834, 7.322], [8.171, 8.088, 7.672], [5.763, 0.668, 14.064], [9.475, 1.37, 5.397], [5.433, 10.312, 6.378], [3.013, 3.976, 9.213], [9.561, 9.147, 9.682], [6.335, 3.644, 11.747], [9.619, 8.668, 8.072], [2.504, 10.096, 6.64], [2.319, 4.42, 5.384], [2.261, 8.677, 5.838], [0.765, 8.012, 5.778], [7.018, 6.892, 9.77], [1.303, 0.606, 6.267], [10.314, 9.224, 5.167], [2.5, 7.715, 12.85], [5.412, 8.695, 6.061], [7.575, 3.194, 5.308], [4.162, 6.083, 16.42], [4.356, 0.772, 13.34], [5.097, 7.373, 12.482], [3.922, 8.368, 12.084], [9.284, 0.267, 10.097], [10.153, 3.924, 9.56], [4.936, 7.294, 6.803], [2.15, 7.625, 14.507], [0.649, 2.716, 10.058], [6.409, 2.52, 7.61], [6.594, 1.3, 8.672], [6.242, 6.45, 7.25], [1.991, 2.714, 9.144], [8.523, 5.543, 8.23], [9.631, 0.464, 13.275], [10.264, 0.127, 6.051], [8.038, 0.921, 9.33], [4.048, 4.495, 16.773], [9.165, 0.096, 11.728], [2.269, 5.204, 9.964], [3.949, 9.835, 12.756], [9.132, 2.937, 5.714], [0.816, 5.0, 5.638], [6.099, 10.469, 7.861], [1.56, 7.922, 9.809], [6.217, 2.586, 5.985], [9.75, 4.507, 8.104], [0.967, 0.68, 15.966], [9.269, 3.171, 7.319], [0.504, 5.069, 7.236], [4.152, 6.164, 5.927], [0.719, 6.55, 5.074], [4.246, 3.672, 10.22], [3.755, 4.588, 6.157], [1.025, 3.003, 11.609], [2.544, 9.824, 8.232], [3.454, 4.271, 7.721], [9.327, 1.961, 13.76], [7.463, 6.754, 8.243], [3.133, 6.572, 15.258], [0.64, 7.254, 14.839], [3.888, 0.28, 6.237], [4.923, 3.544, 5.659], [2.928, 8.455, 9.135], [9.679, 10.195, 7.514], [1.1, 2.363, 18.149], [2.778, 2.495, 21.974], [0.053, 2.486, 22.169], [4.183, 7.736, 22.464], [2.811, 0.738, 23.925], [8.062, 0.738, 23.925], [7.401, 5.642, 16.526], [9.538, 9.648, 18.197], [0.046, 5.983, 22.173], [8.056, 4.237, 23.94], [9.286, 4.294, 20.276], [6.676, 3.842, 17.128], [6.774, 7.768, 20.218], [4.031, 4.621, 20.09], [9.429, 4.233, 22.464], [2.806, 4.235, 23.934], [0.372, 0.732, 23.984], [3.705, 2.454, 18.466], [2.77, 5.981, 21.977], [6.757, 4.303, 20.074], [8.02, 5.981, 21.979], [7.87, 6.024, 19.865], [8.029, 2.497, 21.978], [0.053, 9.481, 22.165], [0.3, 3.738, 16.17], [3.827, 9.457, 18.353], [1.52, 2.486, 23.556], [8.059, 7.734, 23.93], [1.479, 7.808, 19.464], [5.618, 7.741, 23.994], [5.288, 7.909, 18.872], [9.901, 0.948, 17.386], [0.76, 0.041, 13.352], [8.792, 0.737, 20.334], [4.182, 4.237, 22.464], [6.771, 2.489, 23.561], [5.299, 9.486, 22.172], [8.103, 4.653, 14.915], [5.091, 1.351, 16.617], [9.245, 7.662, 20.256], [6.458, 9.691, 18.656], [1.443, 4.161, 19.971], [1.272, 5.68, 17.974], [0.368, 7.734, 23.989], [5.319, 3.923, 18.648], [5.622, 0.737, 23.986], [9.434, 7.732, 22.461], [5.615, 4.237, 23.993], [8.194, 9.349, 19.81], [4.188, 0.739, 22.46], [2.807, 7.734, 23.931], [6.766, 5.986, 23.564], [5.304, 2.49, 22.171], [7.981, 2.62, 19.927], [5.296, 5.989, 22.178], [2.503, 9.427, 19.921], [2.777, 9.484, 21.976], [2.501, 5.992, 19.633], [0.021, 4.153, 18.442], [8.969, 5.672, 18.03], [1.519, 9.482, 23.556], [0.312, 5.766, 12.106], [8.029, 9.484, 21.977], [2.293, 2.234, 19.902], [0.365, 4.233, 23.99], [9.439, 0.733, 22.459], [6.769, 9.486, 23.558], [3.905, 0.719, 20.335], [1.319, 0.495, 19.862], [1.515, 5.981, 23.56], [6.338, 6.149, 18.382], [4.995, 0.653, 18.44], [6.766, 2.105, 15.469], [8.354, 7.437, 16.038], [3.014, 1.117, 14.363], [2.102, 4.79, 11.989], [9.945, 4.015, 14.245], [3.846, 8.657, 10.496], [10.46, 7.518, 17.21], [2.574, 2.725, 16.364], [4.313, 1.943, 12.214], [3.958, 7.69, 20.346], [8.992, 9.836, 14.219], [6.754, 5.954, 11.73], [5.64, 6.461, 15.874], [7.45, 8.453, 14.338], [2.394, 9.151, 15.063], [8.336, 7.364, 12.791], [6.212, 2.062, 19.193], [8.26, 0.948, 16.396], [0.122, 7.887, 11.7], [9.104, 2.594, 18.289]]}, "structure_after_r2SCAN": {"cell_angstrom": [10.5, 10.5, 29.0], "elements": "O Si O O Si O O O O O O O Si Si O O Si Si O O Si O O O O O O Si Si O Si Si O Si Si Si O Si O O O Si Si O O O O O Si Si O O Si Si O O O O O O Si O O O O Si O O O O Si O O O O Hf O O Hf O O O O O O O Hf O O O O O O Hf O O O O Hf O O O Hf Hf O O Hf Hf O O O O O O O O Hf O Hf O Hf Hf O Hf O Hf O Hf O Hf Hf O Hf O O Hf O Hf Hf O O Hf O Hf Bi O O Bi Bi O La La O O O La O Bi O O O O La O", "tags": "11101010001001110000010010011111101100010101111100010010000101001011001012222211221111222121212211221211112221111112122212222121211121212221121111111111111111111111", "positions_angstrom": [[3.922, 7.096, 17.451], [1.878, 0.286, 14.446], [0.091, 1.298, 9.871], [10.174, 3.996, 5.006], [5.367, 2.824, 11.02], [6.128, 1.006, 5.484], [5.728, 1.625, 9.987], [4.032, 7.667, 8.107], [0.287, 7.834, 7.322], [8.171, 8.088, 7.672], [6.01, 0.798, 13.832], [9.475, 1.37, 5.397], [5.433, 10.312, 6.378], [3.101, 4.019, 9.226], [9.597, 9.192, 9.661], [6.533, 3.69, 11.661], [9.619, 8.668, 8.072], [2.504, 10.096, 6.64], [2.319, 4.42, 5.384], [2.261, 8.677, 5.838], [0.765, 8.012, 5.778], [7.04, 6.925, 9.768], [1.303, 0.606, 6.267], [10.314, 9.224, 5.167], [2.576, 7.948, 12.617], [5.412, 8.695, 6.061], [7.575, 3.194, 5.308], [4.271, 6.39, 16.01], [4.547, 0.901, 13.21], [5.14, 7.452, 12.346], [4.039, 8.515, 11.933], [9.327, 0.322, 10.031], [10.214, 3.946, 9.55], [4.936, 7.294, 6.803], [2.194, 7.842, 14.225], [0.722, 2.772, 10.092], [6.409, 2.52, 7.61], [6.594, 1.3, 8.672], [6.242, 6.45, 7.25], [2.111, 2.734, 9.255], [8.523, 5.543, 8.23], [9.788, 0.63, 13.129], [10.264, 0.127, 6.051], [8.055, 0.955, 9.3], [4.219, 4.815, 16.384], [9.213, 0.142, 11.66], [2.336, 5.282, 9.892], [4.155, 9.959, 12.644], [9.132, 2.937, 5.714], [0.816, 5.0, 5.638], [6.099, 10.469, 7.861], [1.625, 7.95, 9.839], [6.217, 2.586, 5.985], [9.75, 4.507, 8.104], [1.084, 0.968, 15.683], [9.269, 3.171, 7.319], [0.504, 5.069, 7.236], [4.152, 6.164, 5.927], [0.719, 6.55, 5.074], [4.386, 3.835, 10.194], [3.755, 4.588, 6.157], [1.089, 3.147, 11.636], [2.544, 9.824, 8.232], [3.454, 4.271, 7.721], [9.366, 2.116, 13.524], [7.463, 6.754, 8.243], [3.14, 6.727, 14.9], [0.657, 7.512, 14.425], [3.888, 0.28, 6.237], [4.923, 3.544, 5.659], [2.955, 8.482, 9.112], [9.679, 10.195, 7.514], [1.217, 2.757, 17.689], [2.931, 2.885, 21.461], [0.205, 2.877, 21.656], [4.335, 8.126, 21.952], [2.963, 1.128, 23.412], [8.215, 1.128, 23.413], [7.493, 5.989, 16.06], [9.667, 9.97, 17.75], [0.199, 6.373, 21.66], [8.209, 4.627, 23.427], [9.425, 4.687, 19.79], [6.861, 4.175, 16.696], [6.906, 8.141, 19.713], [4.174, 4.984, 19.616], [9.582, 4.624, 21.952], [2.959, 4.625, 23.422], [0.524, 1.122, 23.471], [3.813, 2.81, 17.999], [2.922, 6.371, 21.464], [6.894, 4.675, 19.597], [8.172, 6.371, 21.466], [7.994, 6.39, 19.364], [8.182, 2.887, 21.466], [0.206, 9.871, 21.653], [0.44, 4.138, 15.696], [3.963, 9.832, 17.835], [1.673, 2.876, 23.044], [8.212, 8.124, 23.417], [1.625, 8.183, 19.026], [5.77, 8.131, 23.481], [5.432, 8.288, 18.366], [10.024, 1.309, 17.044], [0.941, 0.3, 13.107], [8.944, 1.127, 19.791], [4.335, 4.628, 21.951], [6.924, 2.879, 23.048], [5.452, 9.876, 21.66], [8.102, 5.096, 14.356], [5.22, 1.819, 16.172], [9.373, 8.033, 19.742], [6.59, 10.071, 18.161], [1.582, 4.548, 19.493], [1.399, 6.083, 17.503], [0.52, 8.125, 23.476], [5.45, 4.261, 18.177], [5.775, 1.128, 23.474], [9.587, 8.122, 21.949], [5.768, 4.627, 23.48], [8.315, 9.723, 19.311], [4.341, 1.129, 21.948], [2.96, 8.124, 23.419], [6.919, 6.376, 23.052], [5.456, 2.88, 21.659], [8.111, 3.012, 19.422], [5.448, 6.379, 21.665], [2.654, 9.806, 19.41], [2.93, 9.875, 21.463], [2.634, 6.373, 19.15], [0.158, 4.554, 17.955], [9.083, 6.017, 17.541], [1.672, 9.872, 23.044], [0.356, 5.887, 12.013], [8.182, 9.875, 21.464], [2.412, 2.617, 19.416], [0.518, 4.623, 23.478], [9.592, 1.124, 21.946], [6.922, 9.876, 23.046], [4.039, 1.084, 19.836], [1.445, 0.86, 19.336], [1.668, 6.371, 23.048], [6.439, 6.495, 17.909], [5.129, 1.025, 17.953], [6.955, 2.441, 15.038], [8.357, 7.831, 15.75], [3.212, 1.236, 14.221], [2.183, 4.982, 11.9], [9.96, 4.265, 13.788], [3.943, 8.84, 10.371], [10.522, 7.915, 16.789], [2.683, 3.096, 15.908], [4.416, 2.139, 12.175], [4.118, 8.095, 19.849], [9.311, 9.966, 14.133], [6.857, 6.038, 11.77], [5.715, 6.801, 15.412], [7.524, 8.873, 14.068], [2.419, 9.322, 14.898], [8.384, 7.662, 12.596], [6.336, 2.414, 18.751], [8.36, 1.276, 16.071], [0.118, 8.082, 11.706], [9.232, 3.024, 17.796]]}, "run_times": ["melt and quench of 2 cells with the learned potential PET-MAD, 64 runs (164 atoms): 2,328 to 7,603 s each on 4 vCPUs (AMD EPYC, Intel Xeon).", "r²SCAN relaxation, 128 runs (164 atoms): 131 to 1,027 s each on 16 vCPUs (AMD EPYC, Intel Xeon).", "HSE06 single point, 4 runs (164 atoms): 417 to 1,067 s each on 16 vCPUs (AMD EPYC, Intel Xeon)."]}